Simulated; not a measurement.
{"formula": "Li2Pd3O4", "space_group": "Immm", "property": "relaxed structure and formation energy", "method": {"name": "r²SCAN", "program": "dft", "known_error": "On oxides and halides in our tests, it missed measured formation enthalpies by 0.07 eV per atom and volumes by 1% on average. Its competing phases and elements may have used any of our builds. Put on one zero, their energies agreed within 0.13 meV per atom in nine of ten, but about one magnetic run in fifty ended in another state."}, "notes": ["A learned potential took the relaxation's first steps, and DFT finished it. No distortion of lower symmetry was looked for, except any that an order of spins or orbitals brings, so the crystal may be unstable against one.", "The hull is built from a list of measured and predicted phases of these elements, in the same method. Most of those were relaxed by a learned potential and then loosely by DFT, which in a few left the potential's cell as it was.", "In our tests the cohesive energies of 22 transition metals missed by 0.4 eV per atom on average, and a compound carries its elements' errors in proportion.", "A label such as Pd1 counts that element's sites, in the structure's order.", "The formation energy is relative to bcc Li, fcc Pd (ferromagnetic in r²SCAN, unlike the real metal; the moments lower that metal by about 10 meV per Pd atom) and O₂ molecules.", "Our list of phases has no other structure of this formula, so none was compared."], "caution": "Some of these results are doubtful; see the notes after them.", "values": {"formation_energy_eV_per_atom": -1.048, "energy_above_hull_meV_per_atom": 63, "cohesive_energy_eV_per_atom": 4.03, "band_gap_eV": 0.58, "gap_is_direct": false, "least_direct_gap_eV": 0.63, "density_g_per_cm3": 6.61, "volume_Å3_per_atom": 11.09, "magnetic_order": "none", "dimensions_of_bonding": 3, "is_polar": false, "nearest_neighbours_Å": {"Pd–O": 2.03, "Li–O": 2.12}, "neighbours": {"Li": "6 O (4 at 2.12 and 2 at 2.72 Å) [distorted LiO₆ trigonal prism]", "Pd1": "4 O at 2.05 Å, 4 Li at 2.78 Å and 2 Pd at 2.95 Å [PdO₄ square, angles 80 to 100°]", "Pd2": "4 O at 2.03 Å, 4 Li (2 at 2.85 and 2 at 2.86 Å) and 3 Pd (1 at 2.92 and 2 at 2.95 Å) [PdO₄ square, angles 86 to 93°]", "O": "3 Pd (2 at 2.03 and 1 at 2.05 Å) and 3 Li (2 at 2.12 and 1 at 2.72 Å)"}, "shortest_distances_of_other_pairs_Å": {"Li–Li": 2.95}, "lowest_mixture_of_other_formulas": [{"formula": "LiPd3O4", "space_group": "P-43n", "share_of_atoms": 0.593, "formation_energy_eV_per_atom": -0.94, "structure_is_by_analogy": true}, {"formula": "Li2PdO2", "space_group": "Immm", "share_of_atoms": 0.37, "formation_energy_eV_per_atom": -1.497, "structure_is_from": "the Materials Project"}, {"formula": "Pd", "share_of_atoms": 0.037}], "energy_above_that_mixture_meV_per_atom": 63}, "structure": {"cell": {"a": 2.949, "b": 5.404, "c": 12.522}, "sites": [["Li", "4i", 0, 0, 0.1879], ["Pd", "2b", 0, 0.5, 0.5], ["Pd", "4j", 0.5, 0, 0.3833], ["O", "8l", 0, 0.2573, 0.3747]], "relaxed_in": "r²SCAN", "before_relaxation": {"source": "a calculated one from the Open Quantum Materials Database", "space_group": "Immm", "cell": {"a": 2.977, "b": 5.436, "c": 12.321}, "sites": [["Li", "4i", 0, 0, 0.1928], ["Pd", "2b", 0, 0.5, 0.5], ["Pd", "4j", 0.5, 0, 0.3825], ["O", "8l", 0, 0.2572, 0.3717]]}}, "notes_on_the_results": {"notes": ["With a gap as narrow as this crystal's, r²SCAN can put the wrong valley lowest, as it does in Ge.", "Through its 6 O, Li shares edges with 6 Li and 6 Pd, and corners with 6 Pd. Through its 4 O, Pd1 shares edges with 4 Li, and corners with 4 Li and 8 Pd (Pd–O–Pd 113°). Through its 4 O, Pd2 shares edges with 4 Li and 2 Pd, and corners with 4 Li and 4 Pd (Pd–O–Pd 113°).", "The relaxed crystal is itself among the listed phases, one built by analogy with a form of Na₂Pd₃O₄.", "No moments survive from a start with parallel spins.", "The band gap is indirect, from the zone-boundary point k = (0.5, 0, 0.5) to a point near k = (0.35, 0, 0). The least direct gap lies at the zone-boundary point k = (0.5, 0, 0.5). Here k is in the reciprocal axes of the conventional cell.", "In our tests on compounds of Rh, Ir, Pd, Pt or Au with oxygen or a halogen, so narrow a gap in r²SCAN was typically 45 to 65% narrower than HSE06's, which may itself be too wide."]}, "run_times": {"relaxation_and_ground_state": ["The learned potential PET-MAD, first guess at the structure, which DFT may not use (9 atoms): 8 s on 4 vCPUs (AMD EPYC).", "r²SCAN single point, 3 runs (9 atoms): from 7 s (400 k-points) to 13 s (135 k-points, spin-polarised) on 4 vCPUs, summing to 28 s.", "r²SCAN relaxation (9 atoms, 200 k-points, 7 steps): 14 s on 4 vCPUs (Intel Xeon).", "r²SCAN single point with band energies, 2 runs (9 atoms, 240 k-points): 8 s (bands at 18 k-points) and 17 s (bands at 194 k-points) on 4 vCPUs.", "Together these used 5.0 vCPU-minutes."]}}